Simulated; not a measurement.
{"formula": "Ca6Zn2Ga", "space_group": "Immm", "property": "electric field gradients and quadrupole couplings", "method": {"name": "r²SCAN", "program": "dft", "known_error": "These runs use the DFT code's usual PAW data, as the ground state did."}, "notes": ["The gradients are for atoms at rest. Vzz is the tensor's principal value of largest size. A coupling is the size of eQVzz/h, for the isotope's tabulated quadrupole moment Q (Stone, IAEA, INDC(NDS)-0833, 2021). A site's number counts its element's sites in the structure's order.", "The gradients are those of the magnetic state, whose order, uneven filling of the orbitals or slight distortion can give a site a gradient or an asymmetry that the structure's symmetry forbids. Where it makes a site's atoms differ, the largest is given. An NQR line leaves out the hyperfine field of that order, which would split it.", "The remaining notes are on the crystal's structure and ground state.", "r²SCAN can give a metal moments that are too large, or that the real one lacks, and can choose the wrong order."], "caution": "Some of these results are doubtful; see the notes after them.", "structure": {"cell": {"a": 9.95, "b": 10.315, "c": 10.661}, "sites": [["Ca", "8l", 0, 0.3152, 0.2506], ["Ca", "8m", 0.1981, 0, 0.1649], ["Ca", "8n", 0.272, 0.325, 0], ["Zn", "4g", 0, 0.1632, 0], ["Zn", "4i", 0, 0, 0.3821], ["Ga", "2b", 0, 0.5, 0.5], ["Ga", "2d", 0.5, 0, 0.5]], "relaxed_in": "r²SCAN", "starting_structure": "a calculated one from the Alexandria database"}, "values": {"sites": {"Ca1": {"Vzz_1e21_V_per_m2": 2.69, "asymmetry": 0.83, "isotope": "43Ca", "quadrupole_coupling_size_MHz": 2.66, "highest_NQR_line_MHz": 0.528}, "Ca2": {"Vzz_1e21_V_per_m2": -0.97, "asymmetry": 0.77, "isotope": "43Ca", "quadrupole_coupling_size_MHz": 0.961, "highest_NQR_line_MHz": 0.193}, "Ca3": {"Vzz_1e21_V_per_m2": -2.2, "asymmetry": 0.49, "isotope": "43Ca", "quadrupole_coupling_size_MHz": 2.17, "highest_NQR_line_MHz": 0.454}, "Zn1": {"Vzz_1e21_V_per_m2": -3.08, "asymmetry": 0.51, "isotope": "67Zn", "quadrupole_coupling_size_MHz": 9.09, "highest_NQR_line_MHz": 2.61}, "Zn2": {"Vzz_1e21_V_per_m2": -0.84, "asymmetry": 0.91, "isotope": "67Zn", "quadrupole_coupling_size_MHz": 2.47, "highest_NQR_line_MHz": 0.664}, "Ga1": {"Vzz_1e21_V_per_m2": -5.11, "asymmetry": 0.33, "Vzz_axis": "along c", "isotope": "69Ga", "quadrupole_coupling_size_MHz": 21.1, "highest_NQR_line_MHz": 10.8}, "Ga2": {"Vzz_1e21_V_per_m2": 4.21, "asymmetry": 0.3, "Vzz_axis": "along b (towards a neighbouring Zn)", "isotope": "69Ga", "quadrupole_coupling_size_MHz": 17.4, "highest_NQR_line_MHz": 8.84}}}, "ground_state": {"method": "r²SCAN", "program": "dft", "energy_above_hull_meV_per_atom": 35, "magnetic_order": "ferromagnetic", "kind_of_order_is_decided_in_this_method": false}, "notes_on_the_results": {"notes": ["At Ca1, Ca2, Ca3, Zn1 and Zn2, a coarser mesh of k-points may change the gradient by up to a quarter, or by 0.04 × 10²¹ V/m² where it is small.", "Where the asymmetry is near 1, Vzz's sign and axis say little.", "The remaining notes are on the crystal's structure and ground state.", "The magnetic order is undecided, since no order with opposed spins was tried."]}, "run_times": {"this_property": ["r²SCAN single point with electric field gradients (18 atoms, 7×7×7 k-mesh, spin-polarised): 3.1 min on 16 vCPUs (Intel Xeon).", "r²SCAN single point with electric field gradients on a coarser k-mesh as a check (18 atoms, 192 k-points, spin-polarised): 1.9 min on 16 vCPUs (Intel Xeon).", "Together these used 80 vCPU-minutes."]}}